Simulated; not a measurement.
{"formula": "CmSi2", "space_group": "I4_1/amd", "property": "orbital make-up of the electronic states", "method": {"name": "r²SCAN, with Löwdin's projections of the states", "program": "our DFT code", "known_error": "In our tests on 61 crystals, our DFT code and VASP agreed within 0.05 eV on a centre and 1 point on a share nine times in ten, but another choice of orbitals often changes a share by 10 to 60% of itself, and typically moves a centre by 0.1 eV, or by 0.3 for an early metal's d and 0.7 for a metal's p."}, "notes": ["Our DFT code projects the states on free atoms' orbitals, made orthogonal by Löwdin's method, and our own script averages over energy, so counts and shares are approximate.", "A shell's centre is the mean energy of the middle 80% of its filled states, over all its element's atoms, and its marks are the means around their 10% and 90% points. Its count includes its share of the bonds, so a formally empty shell has one too.", "Energies are from the Fermi level, and states are counted down to −12 eV, or −17 for Cm 6d and Si 3p. A shell may have gaps between its marks, so its centre is a mean and needn't be a level. Weight in a distant band can pull a mark far out, and the centre too.", "In reality the 5f states of Cm are much changed by spin–orbit coupling and by correlation, which are left out, so their figures are only a rough guide.", "Densities of states are of both spins, and are converged to about 5%, except beside narrow peaks and in dips. Those at the Fermi level are averaged over about 0.1 eV, so beside a steep edge they take in its tail.", "The rest of the states lies in shells that aren't named, such as most elements' outer s, or in no orbital, as between the atoms. Most metals' empty p shells aren't projected on, so their neighbours' counts and shares take in part of that weight.", "The d shell of Cm is wide enough to take in part of the neighbours' states, so its weight in the filled states and at the Fermi level can be too high.", "The remaining notes are on the crystal's structure and ground state.", "A real form can lie above another if it is made at high pressure or temperature. DFT can also misrank two forms, as r²SCAN puts rutile above anatase, and hcp Co above bcc.", "Nearly all the compounds of Cm from which the hull is built are copies of like elements' compounds, so a missing competing phase is likelier than usual.", "r²SCAN can choose the wrong magnetic order in a metal."], "caution": "The crystal's structure or ground state is in some doubt; see the notes after the results.", "structure": {"origin_choice": 2, "cell": {"a": 4.06, "c": 14.115}, "sites": [["Cm", "4a", 0, 0.75, 0.125], ["Si", "8e", 0, 0.25, 0.2917]], "relaxed_in": "r²SCAN", "starting_structure": "a measured one from the Crystallography Open Database"}, "values": {"filled_shells": {"Cm 6d": {"electrons_per_atom": 2.5, "centre_eV": -3.35, "lower_mark_eV": -9.6, "upper_mark_eV": -0.6}, "Cm 5f": {"electrons_per_atom": 7.2, "centre_eV": -3.55, "lower_mark_eV": -3.8, "upper_mark_eV": -3.1}, "Si 3p": {"electrons_per_atom": 2.7, "centre_eV": -4.29, "lower_mark_eV": -8.6, "upper_mark_eV": -1.5}}, "states_at_the_fermi_level_per_eV_per_atom": 0.44, "mean_states_per_eV_per_atom_in_ranges_from_the_fermi_level": {"−1.5 to 0 eV": 0.34, "−0.3 to 0 eV": 0.47, "0 to 0.3 eV": 0.47, "0 to 1.5 eV": 0.86}, "shares_at_the_fermi_level_percent": {"Si 3p": 30, "Cm 6d": 30, "Cm 5f": 19, "the rest": 22}, "states_at_the_fermi_level_per_eV_per_atom_of_its_element": {"Cm 6d": 0.39, "Cm 5f": 0.25, "Si 3p": 0.2}}, "ground_state": {"method": "r²SCAN", "program": "our DFT code", "energy_above_hull_meV_per_atom": 16, "magnetic_order": "antiferromagnetic"}, "notes_on_the_results": {"notes": ["Within 1.5 eV of the Fermi level the density of states, per eV and atom and averaged over about 0.1 eV, is highest (2.32) at the upper end of that range. Within 1.5 eV of the Fermi level it is lowest (0.23) at −1.15 eV.", "The remaining notes are on the crystal's structure and ground state.", "Its volume ends 8% larger than in the measured structure from which it began, which is beyond the usual error.", "Another structure of this formula, one built by analogy with a form of GdSi₂, in space group P6/mmm, lies 16 meV per atom below the crystal.", "In its magnetic order, a distortion strains the crystal by up to 1.4% and shifts atoms by up to 0.03 Å, which is averaged out in the structure that is given."]}, "run_times": {"this_property": ["Our DFT code, r²SCAN single point with density of states (12 atoms, 405 k-points, 2,601-point k-mesh for the density of states, spin-polarised): 59 s on 16 vCPUs (AMD EPYC)."]}}